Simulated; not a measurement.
{"formula": "CaIn2O4", "space_group": "Fd-3m", "property": "point defect", "of": {"defect": "Sn on In's site"}, "method": {"name": "DD-RSH-CAM supercell at one k-point, with the atoms held where r²SCAN left them after a search in PBEsol, and corrected for its size", "program": "VASP 6.6.1, with our DFT code for the band gap and the permittivities, and pydefect 0.10.1 for the correction", "known_error": "Seventeen donors' levels were 0.19 eV from measured ones on average, but the six deeper than 0.1 eV were 0.4 off and the worst 1.7."}, "notes": ["Charges from +1 to −1 were calculated, in a supercell of 84 atoms whose images lie 11.4 Å apart. There, at one mean-value k-point, away from Γ, VASP relaxed ten defect structures with PBEsol, and then, with r²SCAN, the best at each charge that the defect held. A relaxation stops, often at its first step in the second functional, once it is predicted to gain under 4 meV more in the first or 8 meV in the second, and that gain is counted. One that runs out of steps may have up to 50 meV left. The size correction (after Kumagai and Oba) uses a static permittivity of 9.3.", "Only the nearest neighbours are listed, so longer bonds may be left out.", "The remaining notes are on the crystal's structure and ground state.", "The gap in r²SCAN is typically 20 to 30% too narrow, by our tests."], "caution": "Some of these results are doubtful; see the notes after them.", "structure": {"origin_choice": 2, "cell": {"a": 9.28}, "sites": [["Ca", "8a", 0.125, 0.125, 0.125], ["In", "16d", 0.5, 0.5, 0.5], ["O", "32e", 0.264, 0.264, 0.264]], "relaxed_in": "r²SCAN", "starting_structure": "a calculated one from the Materials Project"}, "values": {"host_band_gap_eV": 4.94, "stable_charges": [1, 0], "transition_levels": [{"charges": "+1/0", "above_valence_band_eV": 4.89, "below_conduction_band_eV": 0.05, "kind": "shallow donor"}]}, "ground_state": {"method": "r²SCAN", "program": "our DFT code", "energy_above_hull_meV_per_atom": 16, "magnetic_order": "none"}, "notes_on_the_results": {"notes": ["VASP then ran DD-RSH-CAM on three of the defect's structures and on the perfect cell, with the atoms held. Those are the states that were stable in r²SCAN or might become so, and the hybrid hasn't tested any other charge. The valence-band top is the perfect cell's highest level, moved by r²SCAN's step from its k-point to the true top, and the gap of 4.9 eV is DD-RSH-CAM's by our DFT code. DD-RSH-CAM's share of exact exchange falls from 100% at short range to 27% at long range, which is the inverse of the crystal's electronic permittivity, and is half way between at 0.3 Å.", "As the Fermi level rises through the gap, the defect's charge goes from +1 to 0. (+1/0) is shallow: no deeper state of its electron was found, and a hydrogen-like model with a calculated band mass of 0.32 free-electron masses binds it by roughly 0.05 eV. No negative state was found to be stable in the gap.", "Counting from the valence-band top, the study from r²SCAN's energies, in HSE06's gap of 3.6 eV, has (+1/0) shallow, about 0.05 eV from the conduction-band bottom by a hydrogen-like model.", "At a charge of +1, it has 6 O at 2.09 Å, where In had 6 O at 2.20 Å.", "In DD-RSH-CAM some of the charge is in a band at a charge of 0, so that state is left out.", "At a charge of −1 the extra electrons spread widely from each of the search's usual starting structures that settled in PBEsol, whose conduction band lies too low. So three distorted starting structures were relaxed again at a k-point where that band lies 0.86 eV higher. The lowest structure that kept those electrons localised was relaxed in r²SCAN at the usual k-point, and kept them there too.", "These further numbers aren't settled. A state at a charge of 0 isn't counted, since some of the charge is in a band. If it is counted, then by DD-RSH-CAM's own states, at +1, 0 and −1, (+1/0) lies 0.06 eV inside the conduction band. The energy of so spread an electron depends on the cell. At its one k-point, the perfect crystal's lowest empty level lies 0.76 eV above the conduction-band bottom, and the electron gains up to 0.45 eV by exchange with itself.", "A shallow level's depth isn't the hybrid's own, since the model takes its mass and permittivity from the study in r²SCAN. In our tests on nine oxides of Zn, Cd or main-group metals, DD-RSH-CAM's gap was always wider than the measured one, by 0.7 eV on average. So this gap may be too wide, and levels may lie nearer one edge or both than is given.", "The remaining notes are on the crystal's structure and ground state.", "The crystal lies 16 meV per atom above another structure of this formula, one built by analogy with a form of SrIn₂O₄, in space group Pnma."]}, "run_times": {"this_property": ["Our DFT code, r²SCAN DFPT permittivity and Born charges with their ground state (14 atoms, 4×4×4 k-mesh, further k-points of its own for the field's response): 9 s on 16 vCPUs (AMD EPYC).", "Our DFT code, RPA@r²SCAN dielectric matrix at one q-point with its ground state (14 atoms, 4 k-points, 833 empty bands, 150 eV screening cutoff): 10 s on 16 vCPUs (AMD EPYC).", "Our DFT code, DD-RSH-CAM single point (14 atoms, 4×4×4 k-mesh): 13 s on 16 vCPUs (AMD EPYC).", "Our DFT code, DD-RSH-CAM's screened stand-in single point with band energies (14 atoms, 4×4×4 k-mesh, bands at 1 k-point): 18 s on 16 vCPUs (AMD EPYC).", "Our DFT code, r²SCAN single point (14 atoms, 4×4×4 k-mesh): 6 s on 4 vCPUs (Intel Xeon).", "Our DFT code, HSE06 single point with band energies (14 atoms, 4×4×4 k-mesh, bands at 1 k-point): 21 s on 16 vCPUs (Intel Xeon).", "Our DFT code, r²SCAN single point with band energies (14 atoms, 5×5×5 k-mesh, bands at 4 k-points): 4 s on 4 vCPUs (Intel Xeon 6975P-C).", "Our DFT code, r²SCAN DFPT Γ-point phonons, permittivity and Born charges with their ground state (14 atoms, 4×4×4 k-mesh, further k-points of its own for the field's response): 55 s on 4 vCPUs (Intel Xeon 6975P-C).", "pydefect, finite-size charge corrections, 15 runs: 2 to 4 s each on 4 vCPUs (AMD EPYC), summing to 44 s.", "Its runs, timed or not, include those on the perfect crystal, and the semilocal search for the defect's structures."]}}